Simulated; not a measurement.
{"formula": "K3GaS3", "space_group": "P2_1/c", "property": "Bader charges", "method": {"name": "r²SCAN+rVV10, with Bader's analysis of the density", "program": "our DFT code", "known_error": "In our tests on over 100 crystals, our DFT code's and VASP's mean charges of an element differed by 0.01 e in the median, and by about 0.3 e at most, in perchlorates, where our DFT code's match a calculation with all the electrons."}, "notes": ["Sites are numbered by element in the order of the structure's list, and are given only where an element's atoms differ by 0.05 e or more.", "A Bader charge is not an oxidation state: in a salt it's usually smaller, and in an alloy it also counts how the atoms share the space.", "Our own script averages the atoms' charges, and gives any maximum of the density on a bond between two like atoms of a non-metal or metalloid to those atoms.", "The remaining notes are on the crystal's structure and ground state.", "The gap in r²SCAN+rVV10 is typically 20 to 30% too narrow, by our tests."], "values": {"mean_charges_e": {"K": 0.81, "Ga": 1.26, "S": -1.23}, "charges_of_unlike_sites_e": {"S1": -1.27, "S2": -1.16, "S3": -1.26}, "mean_basin_volumes_Å3": {"K": 21.9, "Ga": 12.4, "S": 37.1}}, "structure": {"cell": {"a": 7.695, "b": 12.374, "c": 10.015, "beta": 127.35}, "sites": [["K", "4e", 0.1224, 0.1234, 0.4752], ["K", "4e", 0.1586, 0.093, 0.8909], ["K", "4e", 0.3625, 0.6864, 0.5746], ["Ga", "4e", 0.4359, 0.0618, 0.3357], ["S", "4e", 0.1535, 0.1786, 0.1894], ["S", "4e", 0.3448, 0.6075, 0.8767], ["S", "4e", 0.3725, 0.5504, 0.2652]], "relaxed_in": "r²SCAN+rVV10", "starting_structure": "a calculated one from the Materials Project"}, "ground_state": {"method": "r²SCAN+rVV10", "program": "our DFT code", "energy_above_hull_meV_per_atom": 0, "magnetic_order": "none"}, "run_times": {"this_property": ["Our DFT code, r²SCAN+rVV10 single point with Bader charges (28 atoms, 63 k-points): 30 s on 16 vCPUs (AMD EPYC)."]}}